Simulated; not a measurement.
{"formula": "K3Bi3NpSe8", "space_group": "R-3m", "property": "magnetic ground state among collinear orders", "method": {"name": "r²SCAN+rVV10", "program": "dft", "known_error": "On compounds of Ce, Yb and the actinides in our tests, it told rightly whether a magnet has a net moment or is an antiferromagnet in 29 of 41, and gave moments to 30 of 43 that have no magnetic order."}, "notes": ["The moments are spins alone, and a site's is that within a sphere whose radius is about 0.4 of its atom's shortest bond.", "A label such as Se2 counts that element's sites, in the structure's order.", "A partly filled 5f shell has several states in r²SCAN, and a calculation can end in one that is up to 0.1 eV per atom above the lowest, with another gap and another ranking of the magnetic orders.", "The moments on neptunium are the spins alone, without the orbital moment, which opposes the spin and is usually as large or larger. The real moments on neptunium, and their order, may be quite different, or they may vanish.", "r²SCAN puts the filled 5f levels of neptunium too high and the empty ones too low, so the real gap may be much wider than r²SCAN's. The ground state leaves out spin–orbit coupling, which may narrow or close its gap."], "caution": "Some of these results are doubtful; see the notes after them.", "structure": {"cell": {"a": 8.43, "c": 23.171}, "sites": [["K", "9d", 0.5, 0, 0.5], ["Bi", "9e", 0.5, 0, 0], ["Np", "3a", 0, 0, 0], ["Se", "6c", 0, 0, 0.2615], ["Se", "18h", 0.1611, 0.8389, 0.0689]], "relaxed_in": "r²SCAN+rVV10", "starting_structure": "a calculated one from the Alexandria database"}, "values": {"magnetic_order": "antiferromagnetic", "kind_of_order_is_decided_in_this_method": false, "net_moment_μB_per_formula_unit": 0.0, "site_moments_μB": {"Np": [3.07, -3.07], "Se2": [0.04, -0.04]}, "list_of_orders": [{"order": "the ground state's order (spins opposed in 2/3 of the Np–Np pairs at 8.41 Å and 1/3 at 9.15 Å)", "energy_meV_per_magnetic_atom": -1.5}, {"order": "spins opposed in 2/3 of the Np–Np pairs at 8.41 Å and 2/3 at 9.15 Å", "energy_meV_per_magnetic_atom": -1.4}, {"order": "parallel spins", "energy_meV_per_magnetic_atom": 0}, {"order": "spins opposed in none of the Np–Np pairs at 8.41 Å and all at 9.15 Å", "energy_meV_per_magnetic_atom": 0.2}]}, "ground_state": {"method": "r²SCAN+rVV10", "program": "dft", "energy_above_hull_meV_per_atom": 10}, "notes_on_the_results": {"notes": ["By their coarse meshes of k-points, the list's energies can be several meV off.", "The magnetic order is undecided, since the orders that were compared may have ended in different structures or states. The values are for the one that ends lowest. Spins are opposed in 2/3 of the Np–Np pairs at 8.43 Å and in 1/3 at 9.13 Å. The spins form alternating (101) layers, 7.0 Å apart. With its spins parallel, the net moment is 3.00 μB per formula unit, which counts the spin outside the spheres too.", "This is the lowest state found from four collinear starts. The list's distances and energies, per Np, are from rougher runs with fewer k-points, on the structure relaxed from parallel spins. With the two compared states relaxed and with the full k-points, this state lies 180 meV per Np below parallel spins.", "The spins lie far apart for so large a coupling. So the final difference probably comes from a distortion or a state that only one of the orders reached.", "Its bands and formation energy have no values with spin–orbit coupling, since the further runs for that didn't find the crystal's gap again, even without the coupling.", "The sizes of their spin moments in μB with the coupling, and in brackets without it, are: Np 2.91 (3.06)."]}}